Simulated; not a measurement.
{"formula": "EuCuIn4", "space_group": "Cmcm", "property": "orbital make-up of the electronic states", "method": {"name": "r²SCAN, with Löwdin's projections of the states", "program": "our DFT code", "known_error": "In our tests on 61 crystals, our DFT code and VASP agreed within 0.05 eV on a centre and 1 point on a share nine times in ten, but another choice of orbitals often changes a share by 10 to 60% of itself, and typically moves a centre by 0.1 eV, or by 0.3 for an early metal's d and 0.7 for a metal's p."}, "notes": ["Our DFT code projects the states on free atoms' orbitals, made orthogonal by Löwdin's method, and our own script averages over energy, so counts and shares are approximate.", "A shell's centre is the mean energy of the middle 80% of its filled states, over all its element's atoms, and its marks are the means around their 10% and 90% points. Its count includes its share of the bonds, so a formally empty shell has one too.", "Energies are from the Fermi level, and states are counted down to −12 eV, or −17 for Eu 5d, In 5s and In 5p. A shell may have gaps between its marks, so its centre is a mean and needn't be a level. Weight in a distant band can pull a mark far out, and the centre too.", "Densities of states are of both spins, and are converged to about 5%, except beside narrow peaks and in dips. Those at the Fermi level are averaged over about 0.1 eV, so beside a steep edge they take in its tail.", "The rest of the states lies in shells that aren't named, such as most elements' outer s, or in no orbital, as between the atoms. Most metals' empty p shells aren't projected on, so their neighbours' counts and shares take in part of that weight.", "The d shell of Eu is wide enough to take in part of the neighbours' states, so its weight in the filled states and at the Fermi level can be too high.", "These states are calculated without spin–orbit coupling, which would split Eu 4f and In 5p.", "The remaining notes are on the crystal's structure and ground state.", "r²SCAN puts Eu's filled 4f levels too high, which narrows the gap of a compound of divalent Eu or closes it, and its volume can be 5% too small.", "r²SCAN can choose the wrong magnetic order in a metal."], "structure": {"cell": {"a": 4.501, "b": 16.994, "c": 7.363}, "sites": [["Eu", "4c", 0, 0.3807, 0.25], ["Cu", "4c", 0, 0.7268, 0.25], ["In", "4a", 0, 0, 0], ["In", "4c", 0, 0.5721, 0.25], ["In", "8f", 0, 0.186, 0.0488]], "relaxed_in": "r²SCAN", "starting_structure": "a measured one from the Crystallography Open Database"}, "values": {"filled_shells": {"Eu 5d": {"electrons_per_atom": 1.8, "centre_eV": -2.81, "lower_mark_eV": -7.0, "upper_mark_eV": -0.5}, "Eu 4f": {"electrons_per_atom": 6.9, "centre_eV": -0.49, "lower_mark_eV": -0.6, "upper_mark_eV": -0.4}, "Cu 3d": {"electrons_per_atom": 9.7, "centre_eV": -3.56, "lower_mark_eV": -4.2, "upper_mark_eV": -2.9}, "In 5s": {"electrons_per_atom": 1.1, "centre_eV": -5.57, "lower_mark_eV": -8.7, "upper_mark_eV": -1.8}, "In 5p": {"electrons_per_atom": 2.0, "centre_eV": -3.18, "lower_mark_eV": -7.4, "upper_mark_eV": -0.7}}, "states_at_the_fermi_level_per_eV_per_atom": 0.34, "mean_states_per_eV_per_atom_in_ranges_from_the_fermi_level": {"−1.5 to 0 eV": 1.14, "−0.3 to 0 eV": 0.44, "0 to 0.3 eV": 0.35, "0 to 1.5 eV": 0.39}, "shares_at_the_fermi_level_percent": {"In 5p": 42, "Eu 5d": 18, "Eu 4f": 16, "In 5s": 15, "Cu 3d": 3, "the rest": 4}, "states_at_the_fermi_level_per_eV_per_atom_of_its_element": {"Eu 5d": 0.38, "Eu 4f": 0.34, "Cu 3d": 0.07, "In 5s": 0.078, "In 5p": 0.22}}, "ground_state": {"method": "r²SCAN", "program": "our DFT code", "energy_above_hull_meV_per_atom": 0, "magnetic_order": "antiferromagnetic"}, "notes_on_the_results": {"notes": ["Within 1.5 eV of the Fermi level the density of states, per eV and atom and averaged over about 0.1 eV, is highest (4.97) at −0.50 eV. It stays above half of that from −0.58 to −0.38 eV. Within 1.5 eV of the Fermi level it is lowest (0.34) at +0.05 eV."]}, "run_times": {"this_property": ["Our DFT code, r²SCAN single point with density of states (24 atoms, 5×5×5 k-mesh, 648-point k-mesh for the density of states, spin-polarised): 6.2 min on 16 vCPUs (AMD EPYC)."]}}